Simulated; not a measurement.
{"formula": "CaSi2", "space_group": "P4_332", "property": "relaxed structure and formation energy", "method": {"name": "r²SCAN", "program": "dft", "known_error": "On alloys and other crystals with few anions or none in our tests, it missed measured formation enthalpies by 0.05 eV per atom and volumes by 1.5% on average. Its competing phases and elements may have used any of our builds. Put on one zero, their energies agreed within 0.13 meV per atom in nine of ten, but about one magnetic run in fifty ended in another state."}, "notes": ["A learned potential took the relaxation's first steps, and DFT finished it. No distortion of lower symmetry was looked for, except any that an order of spins or orbitals brings, so the crystal may be unstable against one.", "The hull is built from a list of measured and predicted phases of these elements, in the same method. Most of those were relaxed by a learned potential and then loosely by DFT, which in a few left the potential's cell as it was.", "The formation energy is relative to fcc Ca and diamond Si."], "caution": "Some of these results are doubtful; see the notes after them.", "values": {"formation_energy_eV_per_atom": -0.38, "energy_above_hull_meV_per_atom": 51, "cohesive_energy_eV_per_atom": 4.19, "band_gap_eV": 0.0, "states_at_fermi_level_per_eV_per_atom": 0.26, "unenhanced_sommerfeld_coefficient_mJ_per_K2_per_mol_of_atoms": 0.61, "density_g_per_cm3": 2.49, "volume_Å3_per_atom": 21.42, "magnetic_order": "none", "dimensions_of_bonding": 3, "is_polar": false, "nearest_neighbours_Å": {"Si–Si": 2.35, "Ca–Si": 3.13}, "neighbours": {"Ca": "8 Si (6 at 3.13 and 2 at 3.33 Å) and 6 Ca at 3.89 Å [6 more Si at 3.75 Å]", "Si": "3 Si at 2.35 Å and 4 Ca (3 at 3.13 and 1 at 3.33 Å) [3 more Ca at 3.75 Å]"}, "lowest_mixture_of_other_formulas": [{"formula": "Ca3Si4", "space_group": "P6_3/m", "share_of_atoms": 0.778, "formation_energy_eV_per_atom": -0.534, "structure_is_from": "the Materials Project"}, {"formula": "Si", "share_of_atoms": 0.222}], "energy_above_that_mixture_meV_per_atom": 35}, "measured": ["Measured on CaSi2 (3-layer polytype, R-3m): band gap 0 eV (metallic, no gap).", "Measured on CaSi2 (Cc type, tetragonal): band gap 0 eV (a metal, no gap).", "Measured on CaSi2 (C12, R-3m): density 2.5 g/cm³.", "Measured on CaSi2 (R-3m): density 2.5 g/cm³ (298 K).", "Measured on CaSi2 (R-3m): formation enthalpy -0.52181 eV/atom.", "Measured on CaSi2 (R-3m): formation enthalpy -151.04 kJ/mol.", "Measured on CaSi2 (P-3m1): volume 22.25 Å³/atom (diffraction)."], "structure": {"cell": {"a": 6.358}, "sites": [["Ca", "4a", 0.125, 0.125, 0.125], ["Si", "8c", 0.4277, 0.4277, 0.4277]], "relaxed_in": "r²SCAN", "before_relaxation": {"source": "a calculated one from the Alexandria database", "space_group": "P4_332", "cell": {"a": 6.376}, "sites": [["Ca", "4a", 0.125, 0.125, 0.125], ["Si", "8c", 0.4282, 0.4282, 0.4282]]}}, "notes_on_the_results": {"notes": ["The states at the Fermi level are averaged over about 0.1 eV. Its bands overlap so little that this average may be what gives it most of them, so they and the Sommerfeld coefficient are only rough.", "The crystal lies 51 meV per atom above another structure of this formula, one from the Materials Project in space group R-3m. That structure has a formation energy of −0.431 eV per atom and 21.9 Å³ per atom, and is listed with 6 atoms in its primitive cell. On its own mesh of k-points, that structure's gap is zero in r²SCAN.", "No moments survive from a start with parallel spins.", "It has no gap, as the valence and conduction bands overlap, by at least 0.16 eV."]}, "run_times": {"relaxation_and_ground_state": ["The learned potential PET-MAD, first guess at the structure, which DFT may not use (12 atoms): 13 s on 4 vCPUs (Intel Xeon).", "r²SCAN single point, 4 runs (12 atoms): from 7 s (128 k-points, light settings) to 19 s (128 k-points, spin-polarised, light settings) on 4 vCPUs (Intel Xeon), summing to 50 s.", "r²SCAN relaxation (12 atoms, 256 k-points, 5 steps): 7 s on 16 vCPUs (Intel Xeon).", "r²SCAN single point with band energies, 3 runs (12 atoms, 256 k-points): from 19 s (bands at 17 k-points) to 26 s (bands at 44 k-points) on 4 vCPUs (Intel Xeon), summing to 65 s.", "r²SCAN single point with band energies (12 atoms, 256 k-points, bands at 143 k-points): 17 s on 16 vCPUs (Intel Xeon).", "Together these used 15 vCPU-minutes."]}}